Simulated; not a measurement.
{"formula": "SrWF6", "space_group": "P-1", "property": "band gap", "method": {"name": "HSE06, without phonons or spin–orbit coupling", "program": "dft", "known_error": "In our one test on a magnet of a 4d or 5d metal HSE06's gap was about 2 eV wider than the measured one, and in 44 magnetic insulators of 3d metals it missed by 0.7 eV on average."}, "notes": ["Those differ slightly, which adds to the error of any difference between the runs, and can by itself fail a check.", "Whether the gap is direct is judged in the zone of the magnetic cell, which is twice as large as the crystal's primitive cell and folds its bands.", "Spin–orbit coupling, which is left out, may change this gap.", "An atomic sphere holds only a third to three quarters of a 4d or 5d ion's spin.", "The remaining notes are on the crystal's structure and ground state.", "The gap in r²SCAN+U may be too narrow, but a U on Mo or W can also open a gap in a crystal that is really a metal.", "The magnetic orders were compared without spin–orbit coupling, which is strong on W, and can change which is lowest.", "r²SCAN+U can choose the wrong magnetic order, or give one to a crystal that really has none."], "caution": "The crystal's structure or ground state is in some doubt; see the notes after the results.", "structure": {"cell": {"a": 4.486, "b": 5.616, "c": 5.442, "alpha": 74.09, "beta": 81.01, "gamma": 71.07}, "sites": [["Sr", "1a", 0, 0, 0], ["W", "1h", 0.5, 0.5, 0.5], ["F", "2i", 0.2078, 0.7583, 0.671], ["F", "2i", 0.182, 0.5472, 0.2699], ["F", "2i", 0.4534, 0.1815, 0.7776]], "relaxed_in": "r²SCAN+U (U = 3 eV on W)", "starting_structure": "a calculated one from the Alexandria database"}, "values": {"band_gap_eV": 2.32, "gap_type": "indirect, but nearly direct", "least_direct_gap_eV": 2.35, "band_gap_with_spin_orbit_eV": null, "sizes_of_the_largest_moments_within_atomic_spheres_μB": {"W": 0.92}}, "ground_state": {"method": "r²SCAN+U", "program": "dft", "energy_above_hull_meV_per_atom": 0, "band_gap_eV": 2.53, "band_gap_with_spin_orbit_eV": 2.52, "magnetic_order": "antiferromagnetic"}, "notes_on_the_results": {"notes": ["HSE06 with spin–orbit coupling isn't set up here for magnets. The change that the coupling makes in r²SCAN+U would leave a gap of 2.30 eV, but what it does to this partly filled shell there needn't hold in HSE06.", "The remaining notes are on the crystal's structure and ground state.", "The crystal's relaxation moved far from the starting structure."]}, "run_times": {"this_property": ["HSE06 single point with band energies (16 atoms, 32 k-points, bands at 4 k-points, spin-polarised): 44 s on 16 vCPUs (AMD EPYC).", "PBEsol+U single point, 2 runs (16 atoms, 12 k-points, spin-polarised): 7 to 10 s each on 4 vCPUs (AMD EPYC).", "PBEsol+U search for the lowest filling of the orbitals (16 atoms, 12 k-points, spin-polarised, light settings): 28 s on 4 vCPUs (AMD EPYC).", "HSE06 single point with band energies (16 atoms, 32 k-points, bands at 4 k-points, spin-polarised): 4.0 min on 16 vCPUs (AMD EPYC).", "Together these used 80 vCPU-minutes."]}}